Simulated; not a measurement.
{"formula": "SnSe2", "space_group": "P-3m1", "property": "Bader charges", "method": {"name": "r²SCAN+rVV10, with Bader's analysis of the density", "program": "our DFT code", "known_error": "In our tests on over 100 crystals, our DFT code's and VASP's mean charges of an element differed by 0.01 e in the median, and by about 0.3 e at most, in perchlorates, where our DFT code's match a calculation with all the electrons."}, "notes": ["A Bader charge is not an oxidation state: in a salt it's usually smaller, and in an alloy it also counts how the atoms share the space.", "Our own script averages the atoms' charges, and gives any maximum of the density on a bond between two like atoms of a non-metal or metalloid to those atoms.", "The values leave out spin–orbit coupling."], "caution": "The crystal's structure or ground state is in some doubt; see the notes after the results.", "structure": {"cell": {"a": 3.825, "c": 6.233}, "sites": [["Sn", "1a", 0, 0, 0], ["Se", "2d", "1/3", "2/3", 0.2529]], "relaxed_in": "r²SCAN+rVV10", "starting_structure": "a measured one from the Crystallography Open Database"}, "values": {"mean_charges_e": {"Sn": 1.37, "Se": -0.68}, "mean_basin_volumes_Å3": {"Sn": 16.7, "Se": 31.2}}, "ground_state": {"method": "r²SCAN+rVV10", "program": "our DFT code", "energy_above_hull_meV_per_atom": 0, "magnetic_order": "none"}, "notes_on_the_results": {"notes": ["The remaining notes are on the crystal's structure and ground state.", "At its size, the gap in r²SCAN+rVV10 is typically 20 to 40% too narrow, by our tests, and can be under half the real one."]}, "run_times": {"this_property": ["Our DFT code, r²SCAN+rVV10 single point with Bader charges (3 atoms, 576 k-points): 4 s on 4 vCPUs (AMD EPYC)."]}}